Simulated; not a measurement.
{"series": "the vacancy at site 140 in a stack of Si₀.₇₅Ge₀.₂₅ on Si(001), and in stacks of the same bonding, by the alloy's share of Ge", "what_changes": "the alloy's share of Ge", "about": "These values are gathered from the members' own records, and the series may have further members that aren't given here. A pair of members is compared in the methods that have both. The methods disagree on it if two put it in opposite orders, each by more than any stated margin, and it's otherwise too close to tell if one is within that margin. Signs are counted likewise. A percentage is null where the mean size is within the margin. Agreement between methods doesn't show that they're right.", "quantities": [{"quantity": "the level +2/+1, in eV over the valence edge that each member names", "methods_and_checks": ["Plane-wave PAW DFT, with waves that fade out about a cutoff of 510 eV and end at 561, the one k-point (¼, ¼, ¼) and 0.01 eV of Gaussian smearing. The meta-GGA r²SCAN and the screened hybrid HSE06 each relaxed all the atoms, at a fixed lattice. Each cell is a periodic stack of 200 to 350 atoms or so, and a charge's images are corrected for in a model of layered dielectrics. Each charge has the lowest form that a search found near that site with the charge kept at the defect. Where a level lies outside the stack's gap, one of its charges is only metastable, and may lie several eV over a form that gives its carrier to the bands. A layer's band edges are calculated apart, in the same functional on a k-mesh, and lined up by the potential at its inner atoms. They are the bulk material's, and lack a thin layer's confinement, though a monolayer's are those of the lone sheet. A crystal's have r²SCAN's shift from spin–orbit coupling, which nothing else has, and a glass's lie in the tails of its bands. Against 10 measured levels of dangling bonds at Si and SiC under SiO₂, HSE06 was 0.58 eV off on average (28% of the gap). That failed our check, as it did no better between like cases than predicting no change. On Si its +1/0 levels were on average 0.31 eV too low (28%), and its 0/−1 levels 0.13 eV too high (12%). On SiC those of a C adatom over a second-layer C, which may not be the measured centre, were 2.01 eV too high (62%). Against 46 measured levels of main-group defects in bulk crystals, placed in the middle of such stacks' channels, HSE06 gave a value for 43, and was 0.13 eV off on average (7% of the gap). That missed our marks, but beat predicting no change between like cases. Against 24 measured levels of transition metals placed likewise, HSE06 was 0.18 eV off on average (13% of the gap). That passed our check. Against 7 measured valence offsets of heterojunctions, HSE06 was 0.12 eV off on average (23% of their size). That missed our marks, but beat predicting no change between like cases. HSE06's isotropic hyperfine couplings were a median of 22% from 9 measured ones. That missed our marks, but beat predicting no change between like cases."], "members": [{"member": "25%: a vacancy of Si, 2.0 Å into the Si from interface 1, the (001) interface of Si₀.₇₅Ge₀.₂₅ under Si (at Si140, which was bonded to four Si), from the valence edge of Si₀.₇₅Ge₀.₂₅", "note": "In r²SCAN charge +2 lies 0.33 eV lower, by its relaxation alone, once the defect has moved to a site nearby, which isn't counted here. In r²SCAN charge +1 lies 0.28 eV lower, by its relaxation alone, once the defect has moved to a site nearby, which isn't counted here. In r²SCAN charge 0 lies 0.21 eV lower, by its relaxation alone, once the defect has moved to a site nearby, which isn't counted here. In r²SCAN charge −1 lies 0.15 eV lower, by its relaxation alone, once the defect has moved to a site nearby, which isn't counted here.", "HSE06": -0.24, "HISS": -0.15, "TASK": -0.34, "r²SCAN": -0.29}, {"member": "50%: a vacancy of Si, 2.0 Å into the Si from interface 1, the (001) interface of Si₀.₅Ge₀.₅ under Si (at Si140, which was bonded to four Si), from the valence edge of Si₀.₅Ge₀.₅", "note": "In HSE06 these two charges are never the lowest together. In r²SCAN charge +2 lies 0.38 eV lower, by its relaxation alone, once the defect has moved to a site nearby, which isn't counted here. In r²SCAN charge +1 lies 0.34 eV lower, by its relaxation alone, once the defect has moved to a site nearby, which isn't counted here. In r²SCAN charge 0 lies 0.20 eV lower, by its relaxation alone, once the defect has moved to a site nearby, which isn't counted here. In r²SCAN charge −1 lies 0.33 eV lower, by its relaxation alone, once the defect has moved to a site nearby, which isn't counted here.", "HSE06": -0.41, "HISS": -0.34, "TASK": -0.49, "r²SCAN": -0.45}], "agreement": {"margin": 0.05, "HISS against HSE06": {"on_each_member's_sign": {"agree": 2, "disagree": 0}, "on_each_pair's_order": {"agree": 1, "disagree": 0}, "mean_difference": 0.08, "mean_absolute_difference_as_percent_of_the_mean_size": 24.6, "mean_absolute_difference_in_changes_between_members_as_percent_of_their_mean_size": 11.8}, "TASK against HSE06": {"on_each_member's_sign": {"agree": 2, "disagree": 0}, "on_each_pair's_order": {"agree": 1, "disagree": 0}, "mean_difference": -0.09, "mean_absolute_difference_as_percent_of_the_mean_size": 27.7, "mean_absolute_difference_in_changes_between_members_as_percent_of_their_mean_size": 11.8}, "r²SCAN against HSE06": {"on_each_member's_sign": {"agree": 2, "disagree": 0}, "on_each_pair's_order": {"agree": 1, "disagree": 0}, "mean_difference": -0.045, "mean_absolute_difference_as_percent_of_the_mean_size": 13.8, "mean_absolute_difference_in_changes_between_members_as_percent_of_their_mean_size": 5.9}}}, {"quantity": "the level +1/0, in eV over the valence edge that each member names", "methods_and_checks": ["Plane-wave PAW DFT, with waves that fade out about a cutoff of 510 eV and end at 561, the one k-point (¼, ¼, ¼) and 0.01 eV of Gaussian smearing. The meta-GGA r²SCAN and the screened hybrid HSE06 each relaxed all the atoms, at a fixed lattice. Each cell is a periodic stack of 200 to 350 atoms or so, and a charge's images are corrected for in a model of layered dielectrics. Each charge has the lowest form that a search found near that site with the charge kept at the defect. Where a level lies outside the stack's gap, one of its charges is only metastable, and may lie several eV over a form that gives its carrier to the bands. A layer's band edges are calculated apart, in the same functional on a k-mesh, and lined up by the potential at its inner atoms. They are the bulk material's, and lack a thin layer's confinement, though a monolayer's are those of the lone sheet. A crystal's have r²SCAN's shift from spin–orbit coupling, which nothing else has, and a glass's lie in the tails of its bands. Against 10 measured levels of dangling bonds at Si and SiC under SiO₂, HSE06 was 0.58 eV off on average (28% of the gap). That failed our check, as it did no better between like cases than predicting no change. On Si its +1/0 levels were on average 0.31 eV too low (28%), and its 0/−1 levels 0.13 eV too high (12%). On SiC those of a C adatom over a second-layer C, which may not be the measured centre, were 2.01 eV too high (62%). Against 46 measured levels of main-group defects in bulk crystals, placed in the middle of such stacks' channels, HSE06 gave a value for 43, and was 0.13 eV off on average (7% of the gap). That missed our marks, but beat predicting no change between like cases. Against 24 measured levels of transition metals placed likewise, HSE06 was 0.18 eV off on average (13% of the gap). That passed our check. Against 7 measured valence offsets of heterojunctions, HSE06 was 0.12 eV off on average (23% of their size). That missed our marks, but beat predicting no change between like cases. HSE06's isotropic hyperfine couplings were a median of 22% from 9 measured ones. That missed our marks, but beat predicting no change between like cases."], "members": [{"member": "25%: a vacancy of Si, 2.0 Å into the Si from interface 1, the (001) interface of Si₀.₇₅Ge₀.₂₅ under Si (at Si140, which was bonded to four Si), from the valence edge of Si₀.₇₅Ge₀.₂₅", "note": "In r²SCAN charge +2 lies 0.33 eV lower, by its relaxation alone, once the defect has moved to a site nearby, which isn't counted here. In r²SCAN charge +1 lies 0.28 eV lower, by its relaxation alone, once the defect has moved to a site nearby, which isn't counted here. In r²SCAN charge 0 lies 0.21 eV lower, by its relaxation alone, once the defect has moved to a site nearby, which isn't counted here. In r²SCAN charge −1 lies 0.15 eV lower, by its relaxation alone, once the defect has moved to a site nearby, which isn't counted here.", "HSE06": -0.12, "HISS": 0.17, "TASK": -0.29, "r²SCAN": -0.21}, {"member": "50%: a vacancy of Si, 2.0 Å into the Si from interface 1, the (001) interface of Si₀.₅Ge₀.₅ under Si (at Si140, which was bonded to four Si), from the valence edge of Si₀.₅Ge₀.₅", "note": "In HSE06 these two charges are never the lowest together. In r²SCAN charge +2 lies 0.38 eV lower, by its relaxation alone, once the defect has moved to a site nearby, which isn't counted here. In r²SCAN charge +1 lies 0.34 eV lower, by its relaxation alone, once the defect has moved to a site nearby, which isn't counted here. In r²SCAN charge 0 lies 0.20 eV lower, by its relaxation alone, once the defect has moved to a site nearby, which isn't counted here. In r²SCAN charge −1 lies 0.33 eV lower, by its relaxation alone, once the defect has moved to a site nearby, which isn't counted here.", "HSE06": -0.43, "HISS": -0.16, "TASK": -0.5, "r²SCAN": -0.44}], "agreement": {"margin": 0.05, "HISS against HSE06": {"on_each_member's_sign": {"agree": 1, "disagree": 1}, "on_each_pair's_order": {"agree": 1, "disagree": 0}, "mean_difference": 0.28, "mean_absolute_difference_as_percent_of_the_mean_size": 101.8, "mean_absolute_difference_in_changes_between_members_as_percent_of_their_mean_size": 6.5}, "TASK against HSE06": {"on_each_member's_sign": {"agree": 2, "disagree": 0}, "on_each_pair's_order": {"agree": 1, "disagree": 0}, "mean_difference": -0.12, "mean_absolute_difference_as_percent_of_the_mean_size": 43.6, "mean_absolute_difference_in_changes_between_members_as_percent_of_their_mean_size": 32.3}, "r²SCAN against HSE06": {"on_each_member's_sign": {"agree": 2, "disagree": 0}, "on_each_pair's_order": {"agree": 1, "disagree": 0}, "mean_difference": -0.05, "mean_absolute_difference_as_percent_of_the_mean_size": 18.2, "mean_absolute_difference_in_changes_between_members_as_percent_of_their_mean_size": 25.8}}}, {"quantity": "the level 0/−1, in eV over the valence edge that each member names", "methods_and_checks": ["Plane-wave PAW DFT, with waves that fade out about a cutoff of 510 eV and end at 561, the one k-point (¼, ¼, ¼) and 0.01 eV of Gaussian smearing. The meta-GGA r²SCAN and the screened hybrid HSE06 each relaxed all the atoms, at a fixed lattice. Each cell is a periodic stack of 200 to 350 atoms or so, and a charge's images are corrected for in a model of layered dielectrics. Each charge has the lowest form that a search found near that site with the charge kept at the defect. Where a level lies outside the stack's gap, one of its charges is only metastable, and may lie several eV over a form that gives its carrier to the bands. A layer's band edges are calculated apart, in the same functional on a k-mesh, and lined up by the potential at its inner atoms. They are the bulk material's, and lack a thin layer's confinement, though a monolayer's are those of the lone sheet. A crystal's have r²SCAN's shift from spin–orbit coupling, which nothing else has, and a glass's lie in the tails of its bands. Against 10 measured levels of dangling bonds at Si and SiC under SiO₂, HSE06 was 0.58 eV off on average (28% of the gap). That failed our check, as it did no better between like cases than predicting no change. On Si its +1/0 levels were on average 0.31 eV too low (28%), and its 0/−1 levels 0.13 eV too high (12%). On SiC those of a C adatom over a second-layer C, which may not be the measured centre, were 2.01 eV too high (62%). Against 46 measured levels of main-group defects in bulk crystals, placed in the middle of such stacks' channels, HSE06 gave a value for 43, and was 0.13 eV off on average (7% of the gap). That missed our marks, but beat predicting no change between like cases. Against 24 measured levels of transition metals placed likewise, HSE06 was 0.18 eV off on average (13% of the gap). That passed our check. Against 7 measured valence offsets of heterojunctions, HSE06 was 0.12 eV off on average (23% of their size). That missed our marks, but beat predicting no change between like cases. HSE06's isotropic hyperfine couplings were a median of 22% from 9 measured ones. That missed our marks, but beat predicting no change between like cases."], "members": [{"member": "25%: a vacancy of Si, 2.0 Å into the Si from interface 1, the (001) interface of Si₀.₇₅Ge₀.₂₅ under Si (at Si140, which was bonded to four Si), from the valence edge of Si₀.₇₅Ge₀.₂₅", "note": "In r²SCAN charge +2 lies 0.33 eV lower, by its relaxation alone, once the defect has moved to a site nearby, which isn't counted here. In r²SCAN charge +1 lies 0.28 eV lower, by its relaxation alone, once the defect has moved to a site nearby, which isn't counted here. In r²SCAN charge 0 lies 0.21 eV lower, by its relaxation alone, once the defect has moved to a site nearby, which isn't counted here. In r²SCAN charge −1 lies 0.15 eV lower, by its relaxation alone, once the defect has moved to a site nearby, which isn't counted here.", "HSE06": 0.45, "HISS": 0.59, "TASK": 0.35, "r²SCAN": 0.26}, {"member": "50%: a vacancy of Si, 2.0 Å into the Si from interface 1, the (001) interface of Si₀.₅Ge₀.₅ under Si (at Si140, which was bonded to four Si), from the valence edge of Si₀.₅Ge₀.₅", "note": "In r²SCAN charge +2 lies 0.38 eV lower, by its relaxation alone, once the defect has moved to a site nearby, which isn't counted here. In r²SCAN charge +1 lies 0.34 eV lower, by its relaxation alone, once the defect has moved to a site nearby, which isn't counted here. In r²SCAN charge 0 lies 0.20 eV lower, by its relaxation alone, once the defect has moved to a site nearby, which isn't counted here. In r²SCAN charge −1 lies 0.33 eV lower, by its relaxation alone, once the defect has moved to a site nearby, which isn't counted here.", "HSE06": 0.27, "HISS": 0.39, "TASK": 0.17, "r²SCAN": 0.08}, {"member": "100%: a vacancy of Si, 2.1 Å into the Si from interface 1, the (001) interface of Ge under Si (at Si140, which was bonded to four Si), from the valence edge of Ge", "note": "In HSE06's charge −1 every held start rebonded, so that the defect left the site at which it was made, or spread into the glass. A level to a charge that stayed includes that rearrangement, which needn't be undone when the carrier returns. In r²SCAN charge 0 lies 0.64 eV lower, by its relaxation alone, once the defect has moved to a site nearby, which isn't counted here. In r²SCAN charge −2 lies 0.73 eV lower, by its relaxation alone, once the defect has moved to a site nearby, which r²SCAN's values leave out and the other functionals' include. So its levels and U with that charge don't compare with theirs.", "HSE06": -0.76, "HISS": -0.71, "TASK": -0.87, "r²SCAN": -0.92}], "agreement": {"margin": 0.05, "HISS against HSE06": {"on_each_member's_sign": {"agree": 3, "disagree": 0}, "on_each_pair's_order": {"agree": 3, "disagree": 0}, "mean_difference": 0.103, "mean_absolute_difference_as_percent_of_the_mean_size": 20.9, "mean_absolute_difference_in_changes_between_members_as_percent_of_their_mean_size": 7.4}, "TASK against HSE06": {"on_each_member's_sign": {"agree": 3, "disagree": 0}, "on_each_pair's_order": {"agree": 3, "disagree": 0}, "mean_difference": -0.103, "mean_absolute_difference_as_percent_of_the_mean_size": 20.9, "mean_absolute_difference_in_changes_between_members_as_percent_of_their_mean_size": 0.8}, "r²SCAN against HSE06": {"on_each_member's_sign": {"agree": 3, "disagree": 0}, "on_each_pair's_order": {"agree": 3, "disagree": 0}, "mean_difference": -0.18, "mean_absolute_difference_as_percent_of_the_mean_size": 36.5, "mean_absolute_difference_in_changes_between_members_as_percent_of_their_mean_size": 2.5}}}, {"quantity": "the level −1/−2, in eV over the valence edge that each member names", "methods_and_checks": ["Plane-wave PAW DFT, with waves that fade out about a cutoff of 510 eV and end at 561, the one k-point (¼, ¼, ¼) and 0.01 eV of Gaussian smearing. The meta-GGA r²SCAN and the screened hybrid HSE06 each relaxed all the atoms, at a fixed lattice. Each cell is a periodic stack of 200 to 350 atoms or so, and a charge's images are corrected for in a model of layered dielectrics. Each charge has the lowest form that a search found near that site with the charge kept at the defect. Where a level lies outside the stack's gap, one of its charges is only metastable, and may lie several eV over a form that gives its carrier to the bands. A layer's band edges are calculated apart, in the same functional on a k-mesh, and lined up by the potential at its inner atoms. They are the bulk material's, and lack a thin layer's confinement, though a monolayer's are those of the lone sheet. A crystal's have r²SCAN's shift from spin–orbit coupling, which nothing else has, and a glass's lie in the tails of its bands. Against 10 measured levels of dangling bonds at Si and SiC under SiO₂, HSE06 was 0.58 eV off on average (28% of the gap). That failed our check, as it did no better between like cases than predicting no change. On Si its +1/0 levels were on average 0.31 eV too low (28%), and its 0/−1 levels 0.13 eV too high (12%). On SiC those of a C adatom over a second-layer C, which may not be the measured centre, were 2.01 eV too high (62%). Against 46 measured levels of main-group defects in bulk crystals, placed in the middle of such stacks' channels, HSE06 gave a value for 43, and was 0.13 eV off on average (7% of the gap). That missed our marks, but beat predicting no change between like cases. Against 24 measured levels of transition metals placed likewise, HSE06 was 0.18 eV off on average (13% of the gap). That passed our check. Against 7 measured valence offsets of heterojunctions, HSE06 was 0.12 eV off on average (23% of their size). That missed our marks, but beat predicting no change between like cases. HSE06's isotropic hyperfine couplings were a median of 22% from 9 measured ones. That missed our marks, but beat predicting no change between like cases."], "members": [{"member": "25%: a vacancy of Si, 2.0 Å into the Si from interface 1, the (001) interface of Si₀.₇₅Ge₀.₂₅ under Si (at Si140, which was bonded to four Si), from the valence edge of Si₀.₇₅Ge₀.₂₅", "note": "In r²SCAN charge +2 lies 0.33 eV lower, by its relaxation alone, once the defect has moved to a site nearby, which isn't counted here. In r²SCAN charge +1 lies 0.28 eV lower, by its relaxation alone, once the defect has moved to a site nearby, which isn't counted here. In r²SCAN charge 0 lies 0.21 eV lower, by its relaxation alone, once the defect has moved to a site nearby, which isn't counted here. In r²SCAN charge −1 lies 0.15 eV lower, by its relaxation alone, once the defect has moved to a site nearby, which isn't counted here.", "HSE06": 0.61, "HISS": 0.93, "TASK": 0.4, "r²SCAN": 0.39}, {"member": "50%: a vacancy of Si, 2.0 Å into the Si from interface 1, the (001) interface of Si₀.₅Ge₀.₅ under Si (at Si140, which was bonded to four Si), from the valence edge of Si₀.₅Ge₀.₅", "note": "In r²SCAN charge +2 lies 0.38 eV lower, by its relaxation alone, once the defect has moved to a site nearby, which isn't counted here. In r²SCAN charge +1 lies 0.34 eV lower, by its relaxation alone, once the defect has moved to a site nearby, which isn't counted here. In r²SCAN charge 0 lies 0.20 eV lower, by its relaxation alone, once the defect has moved to a site nearby, which isn't counted here. In r²SCAN charge −1 lies 0.33 eV lower, by its relaxation alone, once the defect has moved to a site nearby, which isn't counted here.", "HSE06": 0.34, "HISS": 0.63, "TASK": 0.14, "r²SCAN": 0.13}, {"member": "100%: a vacancy of Si, 2.1 Å into the Si from interface 1, the (001) interface of Ge under Si (at Si140, which was bonded to four Si), from the valence edge of Ge", "note": "In HSE06's charge −1 every held start rebonded, so that the defect left the site at which it was made, or spread into the glass. A level to a charge that stayed includes that rearrangement, which needn't be undone when the carrier returns. In r²SCAN charge 0 lies 0.64 eV lower, by its relaxation alone, once the defect has moved to a site nearby, which isn't counted here. In r²SCAN charge −2 lies 0.73 eV lower, by its relaxation alone, once the defect has moved to a site nearby, which r²SCAN's values leave out and the other functionals' include. So its levels and U with that charge don't compare with theirs.", "HSE06": 0.2, "HISS": 0.47, "TASK": 0.05, "r²SCAN": 0.04}], "agreement": {"margin": 0.05, "HISS against HSE06": {"on_each_member's_sign": {"agree": 3, "disagree": 0}, "on_each_pair's_order": {"agree": 3, "disagree": 0}, "mean_difference": 0.293, "mean_absolute_difference_as_percent_of_the_mean_size": 76.5, "mean_absolute_difference_in_changes_between_members_as_percent_of_their_mean_size": 12.2}, "TASK against HSE06": {"on_each_member's_sign": {"agree": 2, "disagree": 0, "too_close_to_tell": 1}, "on_each_pair's_order": {"agree": 3, "disagree": 0}, "mean_difference": -0.187, "mean_absolute_difference_as_percent_of_the_mean_size": 48.7, "mean_absolute_difference_in_changes_between_members_as_percent_of_their_mean_size": 14.6}, "r²SCAN against HSE06": {"on_each_member's_sign": {"agree": 2, "disagree": 0, "too_close_to_tell": 1}, "on_each_pair's_order": {"agree": 3, "disagree": 0}, "mean_difference": -0.197, "mean_absolute_difference_as_percent_of_the_mean_size": 51.3, "mean_absolute_difference_in_changes_between_members_as_percent_of_their_mean_size": 14.6}}}, {"quantity": "the formation energy of charge +2, in eV, with atoms exchanged with their elements and the Fermi level at the valence edge that each member names", "methods_and_checks": ["Plane-wave PAW DFT, with waves that fade out about a cutoff of 510 eV and end at 561, the one k-point (¼, ¼, ¼) and 0.01 eV of Gaussian smearing. The meta-GGA r²SCAN and the screened hybrid HSE06 each relaxed all the atoms, at a fixed lattice. Each cell is a periodic stack of 200 to 350 atoms or so, and a charge's images are corrected for in a model of layered dielectrics. Each charge has the lowest form that a search found near that site with the charge kept at the defect. Where a level lies outside the stack's gap, one of its charges is only metastable, and may lie several eV over a form that gives its carrier to the bands. A layer's band edges are calculated apart, in the same functional on a k-mesh, and lined up by the potential at its inner atoms. They are the bulk material's, and lack a thin layer's confinement, though a monolayer's are those of the lone sheet. A crystal's have r²SCAN's shift from spin–orbit coupling, which nothing else has, and a glass's lie in the tails of its bands. Against 10 measured levels of dangling bonds at Si and SiC under SiO₂, HSE06 was 0.58 eV off on average (28% of the gap). That failed our check, as it did no better between like cases than predicting no change. On Si its +1/0 levels were on average 0.31 eV too low (28%), and its 0/−1 levels 0.13 eV too high (12%). On SiC those of a C adatom over a second-layer C, which may not be the measured centre, were 2.01 eV too high (62%). Against 46 measured levels of main-group defects in bulk crystals, placed in the middle of such stacks' channels, HSE06 gave a value for 43, and was 0.13 eV off on average (7% of the gap). That missed our marks, but beat predicting no change between like cases. Against 24 measured levels of transition metals placed likewise, HSE06 was 0.18 eV off on average (13% of the gap). That passed our check. Against 7 measured valence offsets of heterojunctions, HSE06 was 0.12 eV off on average (23% of their size). That missed our marks, but beat predicting no change between like cases. HSE06's isotropic hyperfine couplings were a median of 22% from 9 measured ones. That missed our marks, but beat predicting no change between like cases."], "members": [{"member": "25%: a vacancy of Si, 2.0 Å into the Si from interface 1, the (001) interface of Si₀.₇₅Ge₀.₂₅ under Si (at Si140, which was bonded to four Si), from the valence edge of Si₀.₇₅Ge₀.₂₅", "note": "In r²SCAN charge +2 lies 0.33 eV lower, by its relaxation alone, once the defect has moved to a site nearby, which isn't counted here. In r²SCAN charge +1 lies 0.28 eV lower, by its relaxation alone, once the defect has moved to a site nearby, which isn't counted here. In r²SCAN charge 0 lies 0.21 eV lower, by its relaxation alone, once the defect has moved to a site nearby, which isn't counted here. In r²SCAN charge −1 lies 0.15 eV lower, by its relaxation alone, once the defect has moved to a site nearby, which isn't counted here.", "HSE06": 4.46, "HISS": 4.72, "r²SCAN": 4.41}, {"member": "50%: a vacancy of Si, 2.0 Å into the Si from interface 1, the (001) interface of Si₀.₅Ge₀.₅ under Si (at Si140, which was bonded to four Si), from the valence edge of Si₀.₅Ge₀.₅", "note": "In r²SCAN charge +2 lies 0.38 eV lower, by its relaxation alone, once the defect has moved to a site nearby, which isn't counted here. In r²SCAN charge +1 lies 0.34 eV lower, by its relaxation alone, once the defect has moved to a site nearby, which isn't counted here. In r²SCAN charge 0 lies 0.20 eV lower, by its relaxation alone, once the defect has moved to a site nearby, which isn't counted here. In r²SCAN charge −1 lies 0.33 eV lower, by its relaxation alone, once the defect has moved to a site nearby, which isn't counted here.", "HSE06": 4.86, "HISS": 5.18, "r²SCAN": 4.73}], "agreement": {"margin": 0.05, "all methods": {"on_each_member's_sign": {"agree": 2, "disagree": 0}, "on_each_pair's_order": {"agree": 1, "disagree": 0}}, "HISS against HSE06": {"on_each_member's_sign": {"agree": 2, "disagree": 0}, "on_each_pair's_order": {"agree": 1, "disagree": 0}, "mean_difference": 0.29, "mean_absolute_difference_as_percent_of_the_mean_size": 6.2, "mean_absolute_difference_in_changes_between_members_as_percent_of_their_mean_size": 15.0}, "r²SCAN against HSE06": {"on_each_member's_sign": {"agree": 2, "disagree": 0}, "on_each_pair's_order": {"agree": 1, "disagree": 0}, "mean_difference": -0.09, "mean_absolute_difference_as_percent_of_the_mean_size": 1.9, "mean_absolute_difference_in_changes_between_members_as_percent_of_their_mean_size": 20.0}}}, {"quantity": "the formation energy of charge +1, in eV, with atoms exchanged with their elements and the Fermi level at the valence edge that each member names", "methods_and_checks": ["Plane-wave PAW DFT, with waves that fade out about a cutoff of 510 eV and end at 561, the one k-point (¼, ¼, ¼) and 0.01 eV of Gaussian smearing. The meta-GGA r²SCAN and the screened hybrid HSE06 each relaxed all the atoms, at a fixed lattice. Each cell is a periodic stack of 200 to 350 atoms or so, and a charge's images are corrected for in a model of layered dielectrics. Each charge has the lowest form that a search found near that site with the charge kept at the defect. Where a level lies outside the stack's gap, one of its charges is only metastable, and may lie several eV over a form that gives its carrier to the bands. A layer's band edges are calculated apart, in the same functional on a k-mesh, and lined up by the potential at its inner atoms. They are the bulk material's, and lack a thin layer's confinement, though a monolayer's are those of the lone sheet. A crystal's have r²SCAN's shift from spin–orbit coupling, which nothing else has, and a glass's lie in the tails of its bands. Against 10 measured levels of dangling bonds at Si and SiC under SiO₂, HSE06 was 0.58 eV off on average (28% of the gap). That failed our check, as it did no better between like cases than predicting no change. On Si its +1/0 levels were on average 0.31 eV too low (28%), and its 0/−1 levels 0.13 eV too high (12%). On SiC those of a C adatom over a second-layer C, which may not be the measured centre, were 2.01 eV too high (62%). Against 46 measured levels of main-group defects in bulk crystals, placed in the middle of such stacks' channels, HSE06 gave a value for 43, and was 0.13 eV off on average (7% of the gap). That missed our marks, but beat predicting no change between like cases. Against 24 measured levels of transition metals placed likewise, HSE06 was 0.18 eV off on average (13% of the gap). That passed our check. Against 7 measured valence offsets of heterojunctions, HSE06 was 0.12 eV off on average (23% of their size). That missed our marks, but beat predicting no change between like cases. HSE06's isotropic hyperfine couplings were a median of 22% from 9 measured ones. That missed our marks, but beat predicting no change between like cases."], "members": [{"member": "25%: a vacancy of Si, 2.0 Å into the Si from interface 1, the (001) interface of Si₀.₇₅Ge₀.₂₅ under Si (at Si140, which was bonded to four Si), from the valence edge of Si₀.₇₅Ge₀.₂₅", "note": "In r²SCAN charge +2 lies 0.33 eV lower, by its relaxation alone, once the defect has moved to a site nearby, which isn't counted here. In r²SCAN charge +1 lies 0.28 eV lower, by its relaxation alone, once the defect has moved to a site nearby, which isn't counted here. In r²SCAN charge 0 lies 0.21 eV lower, by its relaxation alone, once the defect has moved to a site nearby, which isn't counted here. In r²SCAN charge −1 lies 0.15 eV lower, by its relaxation alone, once the defect has moved to a site nearby, which isn't counted here.", "HSE06": 4.22, "HISS": 4.56, "r²SCAN": 4.11}, {"member": "50%: a vacancy of Si, 2.0 Å into the Si from interface 1, the (001) interface of Si₀.₅Ge₀.₅ under Si (at Si140, which was bonded to four Si), from the valence edge of Si₀.₅Ge₀.₅", "note": "In r²SCAN charge +2 lies 0.38 eV lower, by its relaxation alone, once the defect has moved to a site nearby, which isn't counted here. In r²SCAN charge +1 lies 0.34 eV lower, by its relaxation alone, once the defect has moved to a site nearby, which isn't counted here. In r²SCAN charge 0 lies 0.20 eV lower, by its relaxation alone, once the defect has moved to a site nearby, which isn't counted here. In r²SCAN charge −1 lies 0.33 eV lower, by its relaxation alone, once the defect has moved to a site nearby, which isn't counted here.", "HSE06": 4.45, "HISS": 4.85, "r²SCAN": 4.28}], "agreement": {"margin": 0.05, "all methods": {"on_each_member's_sign": {"agree": 2, "disagree": 0}, "on_each_pair's_order": {"agree": 1, "disagree": 0}}, "HISS against HSE06": {"on_each_member's_sign": {"agree": 2, "disagree": 0}, "on_each_pair's_order": {"agree": 1, "disagree": 0}, "mean_difference": 0.37, "mean_absolute_difference_as_percent_of_the_mean_size": 8.5, "mean_absolute_difference_in_changes_between_members_as_percent_of_their_mean_size": 26.1}, "r²SCAN against HSE06": {"on_each_member's_sign": {"agree": 2, "disagree": 0}, "on_each_pair's_order": {"agree": 1, "disagree": 0}, "mean_difference": -0.14, "mean_absolute_difference_as_percent_of_the_mean_size": 3.2, "mean_absolute_difference_in_changes_between_members_as_percent_of_their_mean_size": 26.1}}}, {"quantity": "the formation energy of charge 0, in eV, with atoms exchanged with their elements", "methods_and_checks": ["Plane-wave PAW DFT, with waves that fade out about a cutoff of 510 eV and end at 561, the one k-point (¼, ¼, ¼) and 0.01 eV of Gaussian smearing. The meta-GGA r²SCAN and the screened hybrid HSE06 each relaxed all the atoms, at a fixed lattice. Each cell is a periodic stack of 200 to 350 atoms or so, and a charge's images are corrected for in a model of layered dielectrics. Each charge has the lowest form that a search found near that site with the charge kept at the defect. Where a level lies outside the stack's gap, one of its charges is only metastable, and may lie several eV over a form that gives its carrier to the bands. A layer's band edges are calculated apart, in the same functional on a k-mesh, and lined up by the potential at its inner atoms. They are the bulk material's, and lack a thin layer's confinement, though a monolayer's are those of the lone sheet. A crystal's have r²SCAN's shift from spin–orbit coupling, which nothing else has, and a glass's lie in the tails of its bands. Against 10 measured levels of dangling bonds at Si and SiC under SiO₂, HSE06 was 0.58 eV off on average (28% of the gap). That failed our check, as it did no better between like cases than predicting no change. On Si its +1/0 levels were on average 0.31 eV too low (28%), and its 0/−1 levels 0.13 eV too high (12%). On SiC those of a C adatom over a second-layer C, which may not be the measured centre, were 2.01 eV too high (62%). Against 46 measured levels of main-group defects in bulk crystals, placed in the middle of such stacks' channels, HSE06 gave a value for 43, and was 0.13 eV off on average (7% of the gap). That missed our marks, but beat predicting no change between like cases. Against 24 measured levels of transition metals placed likewise, HSE06 was 0.18 eV off on average (13% of the gap). That passed our check. Against 7 measured valence offsets of heterojunctions, HSE06 was 0.12 eV off on average (23% of their size). That missed our marks, but beat predicting no change between like cases. HSE06's isotropic hyperfine couplings were a median of 22% from 9 measured ones. That missed our marks, but beat predicting no change between like cases."], "members": [{"member": "25%: a vacancy of Si, 2.0 Å into the Si from interface 1, the (001) interface of Si₀.₇₅Ge₀.₂₅ under Si (at Si140, which was bonded to four Si), from the valence edge of Si₀.₇₅Ge₀.₂₅", "note": "In r²SCAN charge +2 lies 0.33 eV lower, by its relaxation alone, once the defect has moved to a site nearby, which isn't counted here. In r²SCAN charge +1 lies 0.28 eV lower, by its relaxation alone, once the defect has moved to a site nearby, which isn't counted here. In r²SCAN charge 0 lies 0.21 eV lower, by its relaxation alone, once the defect has moved to a site nearby, which isn't counted here. In r²SCAN charge −1 lies 0.15 eV lower, by its relaxation alone, once the defect has moved to a site nearby, which isn't counted here.", "HSE06": 4.1, "HISS": 4.73, "r²SCAN": 3.91}, {"member": "50%: a vacancy of Si, 2.0 Å into the Si from interface 1, the (001) interface of Si₀.₅Ge₀.₅ under Si (at Si140, which was bonded to four Si), from the valence edge of Si₀.₅Ge₀.₅", "note": "In r²SCAN charge +2 lies 0.38 eV lower, by its relaxation alone, once the defect has moved to a site nearby, which isn't counted here. In r²SCAN charge +1 lies 0.34 eV lower, by its relaxation alone, once the defect has moved to a site nearby, which isn't counted here. In r²SCAN charge 0 lies 0.20 eV lower, by its relaxation alone, once the defect has moved to a site nearby, which isn't counted here. In r²SCAN charge −1 lies 0.33 eV lower, by its relaxation alone, once the defect has moved to a site nearby, which isn't counted here.", "HSE06": 4.02, "HISS": 4.68, "r²SCAN": 3.84}, {"member": "100%: a vacancy of Si, 2.1 Å into the Si from interface 1, the (001) interface of Ge under Si (at Si140, which was bonded to four Si), from the valence edge of Ge", "note": "In HSE06's charge −1 every held start rebonded, so that the defect left the site at which it was made, or spread into the glass. A level to a charge that stayed includes that rearrangement, which needn't be undone when the carrier returns. In r²SCAN charge 0 lies 0.64 eV lower, by its relaxation alone, once the defect has moved to a site nearby, which isn't counted here. In r²SCAN charge −2 lies 0.73 eV lower, by its relaxation alone, once the defect has moved to a site nearby, which r²SCAN's values leave out and the other functionals' include. So its levels and U with that charge don't compare with theirs.", "HSE06": 3.95, "HISS": 4.71, "r²SCAN": 3.76}], "agreement": {"margin": 0.05, "all methods": {"on_each_member's_sign": {"agree": 3, "disagree": 0}, "on_each_pair's_order": {"agree": 0, "disagree": 0, "too_close_to_tell": 3}}, "HISS against HSE06": {"on_each_member's_sign": {"agree": 3, "disagree": 0}, "on_each_pair's_order": {"agree": 0, "disagree": 0, "too_close_to_tell": 3}, "mean_difference": 0.683, "mean_absolute_difference_as_percent_of_the_mean_size": 17.0, "mean_absolute_difference_in_changes_between_members_as_percent_of_their_mean_size": 86.7}, "r²SCAN against HSE06": {"on_each_member's_sign": {"agree": 3, "disagree": 0}, "on_each_pair's_order": {"agree": 3, "disagree": 0}, "mean_difference": -0.187, "mean_absolute_difference_as_percent_of_the_mean_size": 4.6, "mean_absolute_difference_in_changes_between_members_as_percent_of_their_mean_size": 6.7}}}, {"quantity": "the formation energy of charge −1, in eV, with atoms exchanged with their elements and the Fermi level at the valence edge that each member names", "methods_and_checks": ["Plane-wave PAW DFT, with waves that fade out about a cutoff of 510 eV and end at 561, the one k-point (¼, ¼, ¼) and 0.01 eV of Gaussian smearing. The meta-GGA r²SCAN and the screened hybrid HSE06 each relaxed all the atoms, at a fixed lattice. Each cell is a periodic stack of 200 to 350 atoms or so, and a charge's images are corrected for in a model of layered dielectrics. Each charge has the lowest form that a search found near that site with the charge kept at the defect. Where a level lies outside the stack's gap, one of its charges is only metastable, and may lie several eV over a form that gives its carrier to the bands. A layer's band edges are calculated apart, in the same functional on a k-mesh, and lined up by the potential at its inner atoms. They are the bulk material's, and lack a thin layer's confinement, though a monolayer's are those of the lone sheet. A crystal's have r²SCAN's shift from spin–orbit coupling, which nothing else has, and a glass's lie in the tails of its bands. Against 10 measured levels of dangling bonds at Si and SiC under SiO₂, HSE06 was 0.58 eV off on average (28% of the gap). That failed our check, as it did no better between like cases than predicting no change. On Si its +1/0 levels were on average 0.31 eV too low (28%), and its 0/−1 levels 0.13 eV too high (12%). On SiC those of a C adatom over a second-layer C, which may not be the measured centre, were 2.01 eV too high (62%). Against 46 measured levels of main-group defects in bulk crystals, placed in the middle of such stacks' channels, HSE06 gave a value for 43, and was 0.13 eV off on average (7% of the gap). That missed our marks, but beat predicting no change between like cases. Against 24 measured levels of transition metals placed likewise, HSE06 was 0.18 eV off on average (13% of the gap). That passed our check. Against 7 measured valence offsets of heterojunctions, HSE06 was 0.12 eV off on average (23% of their size). That missed our marks, but beat predicting no change between like cases. HSE06's isotropic hyperfine couplings were a median of 22% from 9 measured ones. That missed our marks, but beat predicting no change between like cases."], "members": [{"member": "25%: a vacancy of Si, 2.0 Å into the Si from interface 1, the (001) interface of Si₀.₇₅Ge₀.₂₅ under Si (at Si140, which was bonded to four Si), from the valence edge of Si₀.₇₅Ge₀.₂₅", "note": "In r²SCAN charge +2 lies 0.33 eV lower, by its relaxation alone, once the defect has moved to a site nearby, which isn't counted here. In r²SCAN charge +1 lies 0.28 eV lower, by its relaxation alone, once the defect has moved to a site nearby, which isn't counted here. In r²SCAN charge 0 lies 0.21 eV lower, by its relaxation alone, once the defect has moved to a site nearby, which isn't counted here. In r²SCAN charge −1 lies 0.15 eV lower, by its relaxation alone, once the defect has moved to a site nearby, which isn't counted here.", "HSE06": 4.56, "HISS": 5.33, "r²SCAN": 4.16}, {"member": "50%: a vacancy of Si, 2.0 Å into the Si from interface 1, the (001) interface of Si₀.₅Ge₀.₅ under Si (at Si140, which was bonded to four Si), from the valence edge of Si₀.₅Ge₀.₅", "note": "In r²SCAN charge +2 lies 0.38 eV lower, by its relaxation alone, once the defect has moved to a site nearby, which isn't counted here. In r²SCAN charge +1 lies 0.34 eV lower, by its relaxation alone, once the defect has moved to a site nearby, which isn't counted here. In r²SCAN charge 0 lies 0.20 eV lower, by its relaxation alone, once the defect has moved to a site nearby, which isn't counted here. In r²SCAN charge −1 lies 0.33 eV lower, by its relaxation alone, once the defect has moved to a site nearby, which isn't counted here.", "HSE06": 4.29, "HISS": 5.08, "r²SCAN": 3.92}, {"member": "100%: a vacancy of Si, 2.1 Å into the Si from interface 1, the (001) interface of Ge under Si (at Si140, which was bonded to four Si), from the valence edge of Ge", "note": "In HSE06's charge −1 every held start rebonded, so that the defect left the site at which it was made, or spread into the glass. A level to a charge that stayed includes that rearrangement, which needn't be undone when the carrier returns. In r²SCAN charge 0 lies 0.64 eV lower, by its relaxation alone, once the defect has moved to a site nearby, which isn't counted here. In r²SCAN charge −2 lies 0.73 eV lower, by its relaxation alone, once the defect has moved to a site nearby, which r²SCAN's values leave out and the other functionals' include. So its levels and U with that charge don't compare with theirs.", "HSE06": 3.19, "HISS": 4.0, "r²SCAN": 2.84}], "agreement": {"margin": 0.05, "all methods": {"on_each_member's_sign": {"agree": 3, "disagree": 0}, "on_each_pair's_order": {"agree": 3, "disagree": 0}}, "HISS against HSE06": {"on_each_member's_sign": {"agree": 3, "disagree": 0}, "on_each_pair's_order": {"agree": 3, "disagree": 0}, "mean_difference": 0.79, "mean_absolute_difference_as_percent_of_the_mean_size": 19.7, "mean_absolute_difference_in_changes_between_members_as_percent_of_their_mean_size": 2.9}, "r²SCAN against HSE06": {"on_each_member's_sign": {"agree": 3, "disagree": 0}, "on_each_pair's_order": {"agree": 3, "disagree": 0}, "mean_difference": -0.373, "mean_absolute_difference_as_percent_of_the_mean_size": 9.3, "mean_absolute_difference_in_changes_between_members_as_percent_of_their_mean_size": 3.6}}}, {"quantity": "the formation energy of charge −2, in eV, with atoms exchanged with their elements and the Fermi level at the valence edge that each member names", "methods_and_checks": ["Plane-wave PAW DFT, with waves that fade out about a cutoff of 510 eV and end at 561, the one k-point (¼, ¼, ¼) and 0.01 eV of Gaussian smearing. The meta-GGA r²SCAN and the screened hybrid HSE06 each relaxed all the atoms, at a fixed lattice. Each cell is a periodic stack of 200 to 350 atoms or so, and a charge's images are corrected for in a model of layered dielectrics. Each charge has the lowest form that a search found near that site with the charge kept at the defect. Where a level lies outside the stack's gap, one of its charges is only metastable, and may lie several eV over a form that gives its carrier to the bands. A layer's band edges are calculated apart, in the same functional on a k-mesh, and lined up by the potential at its inner atoms. They are the bulk material's, and lack a thin layer's confinement, though a monolayer's are those of the lone sheet. A crystal's have r²SCAN's shift from spin–orbit coupling, which nothing else has, and a glass's lie in the tails of its bands. Against 10 measured levels of dangling bonds at Si and SiC under SiO₂, HSE06 was 0.58 eV off on average (28% of the gap). That failed our check, as it did no better between like cases than predicting no change. On Si its +1/0 levels were on average 0.31 eV too low (28%), and its 0/−1 levels 0.13 eV too high (12%). On SiC those of a C adatom over a second-layer C, which may not be the measured centre, were 2.01 eV too high (62%). Against 46 measured levels of main-group defects in bulk crystals, placed in the middle of such stacks' channels, HSE06 gave a value for 43, and was 0.13 eV off on average (7% of the gap). That missed our marks, but beat predicting no change between like cases. Against 24 measured levels of transition metals placed likewise, HSE06 was 0.18 eV off on average (13% of the gap). That passed our check. Against 7 measured valence offsets of heterojunctions, HSE06 was 0.12 eV off on average (23% of their size). That missed our marks, but beat predicting no change between like cases. HSE06's isotropic hyperfine couplings were a median of 22% from 9 measured ones. That missed our marks, but beat predicting no change between like cases."], "members": [{"member": "25%: a vacancy of Si, 2.0 Å into the Si from interface 1, the (001) interface of Si₀.₇₅Ge₀.₂₅ under Si (at Si140, which was bonded to four Si), from the valence edge of Si₀.₇₅Ge₀.₂₅", "note": "In r²SCAN charge +2 lies 0.33 eV lower, by its relaxation alone, once the defect has moved to a site nearby, which isn't counted here. In r²SCAN charge +1 lies 0.28 eV lower, by its relaxation alone, once the defect has moved to a site nearby, which isn't counted here. In r²SCAN charge 0 lies 0.21 eV lower, by its relaxation alone, once the defect has moved to a site nearby, which isn't counted here. In r²SCAN charge −1 lies 0.15 eV lower, by its relaxation alone, once the defect has moved to a site nearby, which isn't counted here.", "HSE06": 5.17, "HISS": 6.25, "r²SCAN": 4.55}, {"member": "50%: a vacancy of Si, 2.0 Å into the Si from interface 1, the (001) interface of Si₀.₅Ge₀.₅ under Si (at Si140, which was bonded to four Si), from the valence edge of Si₀.₅Ge₀.₅", "note": "In r²SCAN charge +2 lies 0.38 eV lower, by its relaxation alone, once the defect has moved to a site nearby, which isn't counted here. In r²SCAN charge +1 lies 0.34 eV lower, by its relaxation alone, once the defect has moved to a site nearby, which isn't counted here. In r²SCAN charge 0 lies 0.20 eV lower, by its relaxation alone, once the defect has moved to a site nearby, which isn't counted here. In r²SCAN charge −1 lies 0.33 eV lower, by its relaxation alone, once the defect has moved to a site nearby, which isn't counted here.", "HSE06": 4.63, "HISS": 5.71, "r²SCAN": 4.05}, {"member": "100%: a vacancy of Si, 2.1 Å into the Si from interface 1, the (001) interface of Ge under Si (at Si140, which was bonded to four Si), from the valence edge of Ge", "note": "In HSE06's charge −1 every held start rebonded, so that the defect left the site at which it was made, or spread into the glass. A level to a charge that stayed includes that rearrangement, which needn't be undone when the carrier returns. In r²SCAN charge 0 lies 0.64 eV lower, by its relaxation alone, once the defect has moved to a site nearby, which isn't counted here. In r²SCAN charge −2 lies 0.73 eV lower, by its relaxation alone, once the defect has moved to a site nearby, which r²SCAN's values leave out and the other functionals' include. So its levels and U with that charge don't compare with theirs.", "HSE06": 3.4, "HISS": 4.47, "r²SCAN": 2.88}], "agreement": {"margin": 0.05, "all methods": {"on_each_member's_sign": {"agree": 3, "disagree": 0}, "on_each_pair's_order": {"agree": 3, "disagree": 0}}, "HISS against HSE06": {"on_each_member's_sign": {"agree": 3, "disagree": 0}, "on_each_pair's_order": {"agree": 3, "disagree": 0}, "mean_difference": 1.08, "mean_absolute_difference_as_percent_of_the_mean_size": 24.5, "mean_absolute_difference_in_changes_between_members_as_percent_of_their_mean_size": 0.6}, "r²SCAN against HSE06": {"on_each_member's_sign": {"agree": 3, "disagree": 0}, "on_each_pair's_order": {"agree": 3, "disagree": 0}, "mean_difference": -0.573, "mean_absolute_difference_as_percent_of_the_mean_size": 13.0, "mean_absolute_difference_in_changes_between_members_as_percent_of_their_mean_size": 5.6}}}]}